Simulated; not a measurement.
{"formula": "Sr2Ni4SbAs3", "space_group": "P-4m2", "property": "electric field gradients and quadrupole couplings", "method": {"name": "r²SCAN", "program": "our DFT code", "known_error": "In our tests on 74 crystals, 83 quadrupole couplings of various elements lay typically 10% from the measured ones, and within 25% four times in five, though small ones can be far off."}, "notes": ["The gradients are for atoms at rest. Vzz is the tensor's principal value of largest size. A coupling is the size of eQVzz/h, for the isotope's tabulated quadrupole moment Q (Stone, IAEA, INDC(NDS)-0833, 2021). A site's number counts its element's sites in the structure's order.", "Spin–orbit coupling is left out, which can move the gradients at and beside Sb. In our tests it moved some heavy elements' by next to nothing, and Bi's in Bi₂Se₃ by over half."], "caution": "Some of these results are doubtful; see the notes after them.", "values": {"sites": {"Sr": {"Vzz_1e21_V_per_m2": 1.5, "asymmetry": 0.5, "isotope": "87Sr", "quadrupole_coupling_size_MHz": 11.0, "highest_NQR_line_MHz": 1.8}, "Ni1": {"Vzz_1e21_V_per_m2": -0.01}, "Ni2": {"Vzz_1e21_V_per_m2": -0.14, "asymmetry": 0.0, "isotope": "61Ni", "quadrupole_coupling_size_MHz": 0.554, "highest_NQR_line_MHz": 0.277}, "Ni3": {"Vzz_1e21_V_per_m2": -2.05, "asymmetry": 0.36, "isotope": "61Ni", "quadrupole_coupling_size_MHz": 8.03, "highest_NQR_line_MHz": 4.1}, "Sb": {"Vzz_1e21_V_per_m2": -23.8, "asymmetry": 0.0, "isotope": "121Sb", "quadrupole_coupling_size_MHz": 313, "highest_NQR_line_MHz": 93.9}, "As1": {"Vzz_1e21_V_per_m2": -14.8, "asymmetry": 0.0, "Vzz_axis": "along c", "isotope": "75As", "quadrupole_coupling_size_MHz": 111, "highest_NQR_line_MHz": 55.5}, "As2": {"Vzz_1e21_V_per_m2": 1.11, "asymmetry": 0.28, "Vzz_axis": "along c (towards a neighbouring Ni)", "isotope": "75As", "quadrupole_coupling_size_MHz": 8.31, "highest_NQR_line_MHz": 4.21}}}, "structure": {"cell": {"a": 4.289, "c": 9.808}, "sites": [["Sr", "2g", 0, 0.5, 0.2383], ["Ni", "1a", 0, 0, 0], ["Ni", "1b", 0.5, 0.5, 0], ["Ni", "2g", 0, 0.5, 0.6312], ["Sb", "1c", 0.5, 0.5, 0.5], ["As", "1d", 0, 0, 0.5], ["As", "2g", 0, 0.5, 0.8786]], "relaxed_in": "r²SCAN", "starting_structure": "a calculated one from the Alexandria database"}, "ground_state": {"method": "r²SCAN", "program": "our DFT code", "energy_above_hull_meV_per_atom": 69, "magnetic_order": "none"}, "notes_on_the_results": {"notes": ["By Löwdin's projections, As1's p orbital along the axis of Vzz holds 1.37 electrons, and the two across it 1.13 each on average; As2's p orbital along the axis of Vzz holds 1.28 electrons, and the two across it 1.30 each on average. These counts move charge from anions to cations, so they compare only between sites with like neighbours, and to about 0.03 electron. In our tests such counts followed large changes of a gradient, but not always those of about 10%.", "The gradient at Ni1, Ni2 and Ni3 is less sure than the known error says. In our repeats of gradients over 0.3 × 10²¹ V/m² that passed our other checks, our DFT code's and VASP's sizes differed by over a quarter at 17 of 48 sites of Ni and 12 of 44 of Ir, against 4% of all others.", "At Sr, Ni1, Ni2, Ni3 and Sb, a coarser mesh of k-points may change the gradient by up to a quarter, or by 0.04 × 10²¹ V/m² where it is small.", "At Ni1 the asymmetry comes out as 0.00, and 61Ni's coupling and highest NQR line as 0.03 and 0.015 MHz. Only Vzz is given as a value, and it shows only that the gradient is near zero, since in a metal so small a one may be mostly the k-mesh's noise."]}, "run_times": {"this_property": ["Our DFT code, r²SCAN single point with electric field gradients (10 atoms, 2,250 k-points): 46 s on 16 vCPUs (Intel Xeon).", "Our DFT code, r²SCAN single point with electric field gradients (10 atoms, 1,024 k-points): 2.3 min on 4 vCPUs (Intel Xeon).", "Our DFT code, r²SCAN single point (10 atoms, 486 k-points): 69 s on 4 vCPUs (Intel Xeon).", "Together these used 26 vCPU-minutes."]}}